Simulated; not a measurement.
{"formula": "FeO", "space_group": "P2_1/m", "property": "sound speeds, the Debye temperature, and rough estimates of the thermal conductivity", "method": {"name": "Christoffel's equation for sound, starting from the crystal as relaxed in revTPSS", "program": "VASP 6.6.1", "in_general": "The elastic constants, from strained cells in the ground state's own method, give the speeds and the Debye temperature. Cahill's model gives the conductivity of a glass, and Slack's formula a rough one for the crystal, with no scattering calculated and the anharmonicity guessed from Poisson's ratio. In our test on 51 measured crystals, with r²SCAN's elastic constants, Slack's was typically off by a factor of 2.6, either way. The ground state's own program gives the stresses. Our own scripts fit the elastic constants to them, and apply the published formulas.", "caveats": ["The ground state's runs didn't search the filling of the open d or f shell, so a state of lower energy, perhaps with a gap, may have been missed.", "Real wüstite lacks some of its Fe. This is ideal FeO, starting from the slightly rhombohedral cell that was measured at 10 K."]}, "values": {"longitudinal_sound_speed_of_a_polycrystal_in_km/s": null, "shear_sound_speed_of_a_polycrystal_in_km/s": null, "Debye_mean_of_the_sound_speeds_in_km/s": null, "highest_sound_speed_in_any_direction_in_km/s": null, "lowest_sound_speed_in_any_direction_in_km/s": null, "acoustic_impedance_of_a_polycrystal_in_MRayl": null, "Debye_temperature_from_the_elastic_constants_in_K": null, "least_lattice_thermal_conductivity_at_300_K_by_Cahill's_model_in_W/(m_K)": null, "lattice_thermal_conductivity_at_300_K_by_Slack's_formula_in_W/(m_K)": null}, "structure": {"cell": {"a": 3.005, "b": 2.924, "c": 4.349, "beta": 96.22}, "sites": [["Fe", "2e", 0.2011, 0.25, 0.2133], ["O", "2e", 0.2845, 0.25, 0.723]], "relaxed_in": "revTPSS", "starting_structure": "a measured one from the Crystallography Open Database"}, "notes_on_the_results": {"notes": ["Sound, from the elastic constants by VASP's revTPSS: not settled. A strained cell lies 1.8 meV per atom lower than it would if its stress were linear in the strain, so the stresses give no reliable elastic constants. That can happen where a strain lets an open shell's orbitals or spins settle into another state, or where the crystal is near an instability."]}, "run_times": {"this_calculation": ["The learned potential PET-OMat, finite-difference Hessian to precondition DFT's relaxation, 9 runs (8 atoms): 8 to 9 s each on 4 vCPUs (Intel Xeon), summing to 80 s.", "VASP, revTPSS relaxation in a fixed cell for the elastic constants, 9 runs (8 atoms, 4,048 k-points, spin-polarised): from 69 min (2 steps) to 8.3 h (12 steps) on 32 vCPUs, summing to 32 h.", "VASP, revTPSS single point for the elastic constants (8 atoms, 4,048 k-points, spin-polarised): 31 min on 32 vCPUs (AMD EPYC).", "Together these used 1050 vCPU-hours."]}}